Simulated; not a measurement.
{"formula": "TiNbO4", "space_group": "I4_1md", "property": "piezoelectric response", "method": {"name": "PBEsol+U (U = 4 eV on Ti), from the Berry phases and stresses of strained cells, the Born charges and the vibrations at Γ, at 0 K, in its magnetic order and averaged over that order's domains", "program": "dft", "known_error": "In our tests of r²SCAN on three crystals like wurtzite, d₃₃ was 2 to 20% from the measured one, and a soft crystal's coefficients, or those whose electrons' and atoms' parts largely cancel, can be much further off; none of those tests was in PBEsol+U."}, "notes": ["The coefficients are the independent ones of one structural domain, in Voigt's notation, with x along a and y in the plane of a and b. e is for a held strain, and d for a free crystal.", "The remaining notes are on the crystal's structure and ground state.", "r²SCAN+U can choose the wrong magnetic order, or give one to a crystal that really has none.", "A U can give moments to a compound with one d electron that really has none, as it does the metal SrVO₃, and VO₂, whose ions really pair."], "caution": "Some of these results are doubtful; see the notes after them.", "values": {"largest_longitudinal_e_C_per_m2": 1.12, "largest_longitudinal_d_pC_per_N": 6.2, "largest_shear_d_pC_per_N": 15.8, "size_of_hydrostatic_d_pC_per_N": 0.5, "largest_longitudinal_g_mV_m_per_N": 8.1, "largest_thickness_coupling_k2_percent": 0.5, "largest_shear_thickness_coupling_k2_percent": 1.5, "largest_clamped_film_e31f_C_per_m2": 1.44, "largest_harvesting_figure_GPa": 2.2, "e_C_per_m2": {"e15": -1.35, "e31": 0.03, "e33": -0.41}, "d_pC_per_N": {"d15": -15.8, "d31": 0.6, "d33": -1.7}, "elastic_constants_GPa": {"C11": 440, "C12": 31.1, "C13": 147, "C33": 337, "C44": 85.5, "C66": 37.0}}, "structure": {"cell": {"a": 6.679, "c": 6.141}, "sites": [["Ti", "4a", 0, 0, 0], ["Nb", "4a", 0, 0, 0.4875], ["O", "8b", 0, 0.1983, 0.7401], ["O", "8b", 0, 0.203, 0.2629]], "relaxed_in": "r²SCAN+U (U = 1.4 eV on Ti)", "starting_structure": "a guess, made by putting other elements into another crystal's structure, and relaxing or resizing it with learned potentials"}, "ground_state": {"method": "r²SCAN+U", "program": "dft", "energy_above_hull_meV_per_atom": 0, "magnetic_order": "antiferromagnetic"}, "notes_on_the_results": {"notes": ["Perturbation theory here doesn't take r²SCAN+U with spin, so the crystal was relaxed again in PBEsol+U, with a U of 4 eV on Ti. These results are for that crystal, and the structure that is given is the one from which it began. The new cell is 0.2% larger, and its gap on the k-mesh is 1.54 eV. Part of any difference from a crystal whose values are in another functional is then the functional's.", "The longitudinal e is largest in size along any direction 51° from c, at −1.12 C/m². Of that, +0.03 comes from the electrons with the atoms held, and −1.15 from the atoms' shifts, to which the vibration at 84 cm⁻¹ (43% Nb, 35% O and 22% Ti, by kinetic energy) gives −1.22.", "A plate's most nearly longitudinal thickness vibration has a coupling k² of up to 0.5%, with the plate's normal along (x, y, z) = (0.50, 0.50, 0.71). Along it, the static permittivity with the cell held is 93.0, and the stiffness against stretching is 312 GPa. A shear thickness vibration's k² is up to 1.5%, with the normal along any direction normal to c.", "In a film that its substrate holds in the plane, the transverse coefficient e₃₁,f, which is the charge on its faces for a stretch in the plane, is up to 1.44 C/m² in size, with the film's normal along any direction 55° from c. The harvesting figure e₃₁,f²/ε is up to 2.2 GPa, with the normal along (x, y, z) = (0.69, 0.00, 0.72), where the film's relative permittivity is 91.7.", "In size, the largest longitudinal d is 6.2 pC/N, along any direction 52° from c. The largest voltage coefficient g of a plate with electrodes on its faces, which is d over the free crystal's permittivity, both along its normal, is 8.1 mV m/N, along any direction 27° from c. The largest shear coefficient of any cut is 15.8 pC/N in size, with the field along any direction normal to c, and the shear in a plane that contains the field. The hydrostatic coefficient, which is the polarisation that an equal pressure on all sides gives, is 0.5 pC/N in size. For a field along the polar axis, in whichever sense gives the larger result, the least of the three principal strain coefficients is −0.6 pC/N. That is no further from zero than its error of 0.8 pC/N, so its sign isn't settled."]}, "run_times": {"this_property": ["PBEsol+U single point, 4 runs (24 atoms, spin-polarised): from 5 s (18 k-points, light settings) to 25 s (32 k-points) on 4 vCPUs (AMD EPYC), summing to 55 s.", "PBEsol+U single point (24 atoms, 128 k-points, spin-polarised): 35 s on 16 vCPUs (Intel Xeon).", "PBEsol+U search for the lowest filling of the orbitals, 2 runs (24 atoms, 16 k-points, spin-polarised, light settings): 4 to 36 s each on 4 vCPUs (AMD EPYC).", "PBEsol+U relaxation (24 atoms, 32 k-points, spin-polarised, 7 steps): 71 s on 16 vCPUs (Intel Xeon).", "PBEsol+U single point with band energies, 2 runs (24 atoms, 128 k-points, spin-polarised): 54 s (bands at 22 k-points) and 81 s (bands at 76 k-points) on 16 vCPUs (Intel Xeon).", "PBEsol+U DFPT Γ-point phonons, permittivity and Born charges with their ground state (24 atoms, 63 k-points, 256-point k-mesh for the field's response in a reduced basis, spin-polarised): 23 min on 32 vCPUs (AMD EPYC).", "PBEsol+U single point with Berry-phase polarisation, 9 runs (24 atoms, 144 k-points, spin-polarised): 90 s to 4.6 min each on 16 vCPUs, summing to 29 min.", "Together these used 21 vCPU-hours."]}}